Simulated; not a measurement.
{"formula": "Ag2Mo3O10", "space_group": "C2/m", "property": "band gap", "method": {"name": "HSE06, without phonons or spin–orbit coupling, but for the values that name the coupling", "program": "dft", "known_error": "In our tests on nine compounds of Cu with an early transition metal, HSE06 was usually too wide, by 0.3 eV on average, and in two such oxides of Ag it was within 0.25."}, "notes": ["The change that spin–orbit coupling makes to the gap is from HSE06 made self-consistent with it.", "Coordinates of k are in the reciprocal axes of the conventional cell."], "structure": {"cell": {"a": 17.953, "b": 5.85, "c": 9.602, "beta": 113.36}, "sites": [["Ag", "4i", 0.0315, 0, 0.3694], ["Ag", "4i", 0.2445, 0, 0.534], ["Mo", "4g", 0, 0.2534, 0], ["Mo", "4i", 0.3131, 0, 0.984], ["Mo", "4i", 0.4004, 0, 0.4329], ["O", "4e", 0.25, 0.25, 0], ["O", "4h", 0, 0.3015, 0.5], ["O", "4i", 0.0353, 0, 0.1429], ["O", "4i", 0.2807, 0, 0.7923], ["O", "4i", 0.3595, 0, 0.2334], ["O", "4i", 0.4636, 0, 0.8561], ["O", "8j", 0.0996, 0.2793, 0.982], ["O", "8j", 0.1439, 0.271, 0.5041]], "relaxed_in": "r²SCAN", "starting_structure": "a calculated one from the Alexandria database"}, "values": {"band_gap_eV": 0.86, "gap_type": "indirect", "valence_top_at": "zone-boundary point k = (1, 0, 0)", "conduction_bottom_at": "Γ", "least_direct_gap_eV": 0.9, "least_direct_gap_at": "zone-boundary point k = (1, 0, 0)", "band_gap_with_spin_orbit_eV": 0.85, "least_direct_gap_with_spin_orbit_eV": 0.89}, "ground_state": {"method": "r²SCAN", "program": "dft", "energy_above_hull_meV_per_atom": 128, "band_gap_eV": 0.13, "magnetic_order": "none"}, "run_times": {"this_property": ["HSE06 single point with band energies, 2 runs (30 atoms, 36 k-points): 42 s (bands at 5 k-points) and 59 s (bands at 4 k-points) on 32 vCPUs (Intel Xeon).", "HSE06 single point with band energies, 2 runs (30 atoms, 9 k-points): 24 s (bands at 6 k-points) and 39 s (bands at 5 k-points) on 16 vCPUs.", "HSE06 single point (30 atoms, 36 k-points): 35 s on 32 vCPUs (Intel Xeon).", "HSE06 single point (30 atoms, 9 k-points): 12 s on 16 vCPUs (AMD EPYC).", "r²SCAN+SOC single point with band energies (30 atoms, 36 k-points, with a search for the band edges over many further k-points): 33 s on 16 vCPUs (AMD EPYC).", "HSE06+SOC single point with band energies, 2 runs (30 atoms, 9 k-points): 1.9 min (bands at 1 k-point) and 3.1 min (bands at 5 k-points) on 32 vCPUs (Intel Xeon).", "Together these used 4.4 vCPU-hours."]}}